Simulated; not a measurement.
{"defect": "a vacancy of O", "passivant": "H", "place": "1.1 Å into the amorphous HfO₂ from interface 1, monolayer WS₂ under amorphous HfO₂", "stack": "amorphous HfO₂ on monolayer WS₂", "series": ["the passivants of one O vacancy (at O160, a vacancy of O) in a stack of amorphous HfO₂ on monolayer WS₂, by the passivant", "H, at the vacancy that O160 leaves in a stack of amorphous HfO₂ on monolayer MoS₂, and in stacks of the same bonding, by the sheet's metal"], "model": "The clean cell has 198 atoms and is 12.7 × 11.0 Å in the plane. It repeats 6 Å of monolayer WS₂ and 13 Å of amorphous HfO₂, with no vacuum. The periodic stack alternates unstrained monolayer WS₂ with amorphous HfO₂, whose outermost O atoms are 11 Å apart, across van der Waals gaps. One S atom has a weak bond of 2.9 Å to an exposed Hf. The oxide's faces have 2.9 hydroxyl groups per nm². The oxide was melted and quenched alone, between flat walls, on the learned potential NEP89, and then annealed on the learned potential PET-MAD, while a restraint kept the film from polarising along the normal. This one was chosen from 8 that r²SCAN+rVV10 relaxed, by their energies, gaps, built-in fields and odd coordinations. It was made with Mo, of which W then replaced all. r²SCAN+rVV10 aged it by keeping whichever of 294 local disturbances lowered it without ordering the glass further, and relaxed its atoms and its period. It is one model of many possible local structures.", "method": "Plane-wave PAW DFT in our DFT code, with waves that fade out about a cutoff of 510 eV and end at 561, the one k-point (¼, ¼, ¼) and 0.01 eV of Gaussian smearing. The meta-GGA r²SCAN and the screened hybrid HSE06 each relaxed all the atoms, at a fixed lattice. In this stack r²SCAN has rVV10 and HSE06 has D3(BJ), and the others have no dispersion. In the model that corrects for periodic images, the sheet has its bulk crystal's permittivities over one layer's spacing, and a further 0.6 Å of vacuum, with smoothed edges, parts it from the insulator on each side. That width was fitted to the far atoms' potentials in 58 charged states of such stacks with glasses, and in five with h-BN. The learned potential PET-MAD, which knows no charge, relaxed 34 starts of the bare defect and 42 with the passivant, and proposed their forms. Rough neutral single points, and then the relaxed states' orbitals, suggested which charges could be stable with the Fermi level between about -1.3 and 3.7 eV on HSE06's scale below. No charge past ±4 was tried, nor past ±2 in a cell that differs from the clean one only by an O atom or an added H. r²SCAN relaxed the likeliest forms, and any that were built by rule, with the charge +2, +1 or 0 when bare and +3, +2, +1, 0 or −1 with the passivant. In each charge that the bare defect or the passivated one held, it also relaxed any new form among the lowest two that another learned potential found from those forms and 32 or more distortions. For the bare and the passivated defect that search had two rounds, whose starts and forms are counted together, repeats included. The second had more and other distortions, and handed up to twice as many forms to r²SCAN. At the last, a form in which the passivant had left the vacancy also counted if its charge lay at either of them. Where the passivant lay over 1.2 Å above or below the vacancy, and the fitted dipole put the charge towards that, the model of the images was centred where that dipole was least, of five points from one to the other. At the last, one or more charges were also relaxed from the next charge's atoms. HSE06 relaxed the lowest of them, and further starts. Each charge's lowest state was then solved again with a free spin and a search for lower electronic states. A charge counts only if it stays at the defect, and its periodic images are removed by this study's own solution of Komsa and Pasquarello's model for layered dielectrics. The single points are only of the charges that HSE06 holds. So small a cell can't show a shallow level. A layer's band edges are calculated apart, in the same functional on a k-mesh, and lined up by the potential at its inner atoms. They are the bulk material's, and lack a thin layer's confinement, though a monolayer's are those of the lone sheet. A crystal's have r²SCAN's shift from spin–orbit coupling, which nothing else has, and a glass's lie in the tails of its bands. No energy has vibrations or temperature.", "known_errors": "Against 10 measured activation energies of H₂'s reaction with dangling bonds and of the H's loss, with zero-point terms, HSE06 was 0.35 eV off on average (16% of their size). That missed our marks, but beat predicting no change between like cases. The others' mean misses were: HISS 0.36 eV (17%), r²SCAN 0.39 eV (18%). At the Si and Ge of a channel, its barriers counted from H₂ in the gas were on average 0.33 eV too low (21%), and its energies to free an H atom 0.48 eV too high (18%). Some of the measured barriers count from H₂ dissolved in the oxide, which could move that first error by 0.1 eV (6%) either way. Those are all in Si, SiGe, SiC or SiO₂, and no other material's, passivant's or step's energy was checked. r²SCAN's anharmonic X–H stretches were on average 2.6% from 12 measured ones, some of them on free surfaces. That failed our check, as it did no better between like cases than predicting no change. Against 10 measured levels of dangling bonds at Si and SiC under SiO₂, HSE06 was 0.58 eV off on average (28% of the gap). That failed our check, as it did no better between like cases than predicting no change. On Si its +1/0 levels were on average 0.31 eV too low (28%), and its 0/−1 levels 0.13 eV too high (12%). On SiC those of a C adatom over a second-layer C, which may not be the measured centre, were 2.01 eV too high (62%). Against 46 measured levels of main-group defects in bulk crystals, placed in the middle of such stacks' channels, HSE06 gave a value for 43, and was 0.13 eV off on average (7% of the gap). That missed our marks, but beat predicting no change between like cases. Against 24 measured levels of transition metals placed likewise, HSE06 was 0.18 eV off on average (13% of the gap). That passed our check. Against 9 measured levels in insulators, which are less surely assigned, HSE06 gave a value for 7, and was 0.54 eV off on average (8% of the insulator's calculated gap), mostly too low. That missed our marks, but beat predicting no change between like cases. Against 36 measured valence offsets at insulators, HSE06 was 0.73 eV off on average (36% of their size), mostly too low. That missed our marks, but beat predicting no change between like cases. HSE06's isotropic hyperfine couplings were a median of 22% from 9 measured ones. That missed our marks, but beat predicting no change between like cases. A 4×4 k-mesh moved r²SCAN's formation energies of seven defects by up to 0.03 eV (about 1%) in a stack on Si that is 12 Å wide, and a Si vacancy's by 0.18 eV (about 5%) in one of 11 Å. The search for forms had one round unless the method says two, and it can miss a lower one, above all in a glass. After one round, a harder search put some charge over 0.1 eV lower in r²SCAN in 18 of 70 random defects, by 0.55 eV on average (19% of those formation energies) and up to 1.3. After two, a third round did so in 8 of 50 others, by 0.47 eV on average (23% of those formation energies) and up to 1.0. A state with fewer than two unpaired electrons had our DFT code's light search for lower electronic states, and its standard one lowered none of 180 such states. In 139 defects, VASP's r²SCAN levels on the same structures differed by 0.02 eV on average (0.8% of the first layer's HSE06 gap). In 73 cases drawn at random, a wider search from another seed found a passivated form over 0.1 eV lower in r²SCAN for 21, by up to 3.44 eV (74% of its binding energy). In 69 cases, VASP's r²SCAN binding energy on the same structures differed by 0.03 eV on average (0.5%).", "notes": ["In HSE06's charge +3 the passivant has left the vacancy's neighbours, and bonds only to O99. The vacancy has itself moved or spread, so that charge's energies and levels include a rearrangement, which the bare defect's may lack. ", "In HSE06's charge +2 the passivant has left the vacancy's neighbours, and bonds only to O99. That charge's energies and levels are those of the open vacancy with the passivant beside it.", "The lone interstitial: In HSE06's charge +1 it brings the new bonds Hf80–O147 and O187–H199.", "Where a charge has rebonded, that goes into its binding and reaction energies too.", "At a level outside the gap of monolayer WS₂, one of the two charges would in time give its carrier to those bands. It stays at the defect here, since this thin cell's gap is wider or its own atoms hold it.", "Bare: In HSE06's charge +2 every held start rebonded, so that the defect left the site at which it was made, or spread into the glass. A level to a charge that stayed includes that rearrangement, which needn't be undone when the carrier returns.", "Bare: No vacancy was annealed. An ionic glass can close up around an ionised one, so charge +2 may reach lower forms, which would raise its levels. In two bulk cells of amorphous IGZO, anneals gained 0.5 to 0.9 eV, though much of that may have been the glass's own ageing.", "Bare: The defect may have further levels in its own layer's wider gap, since a charge whose orbital lies in the bands of monolayer WS₂ can't be kept on it here.", "Bare: A level within about 1 eV of an edge of amorphous HfO₂ may be that of a carrier which the glass traps by itself, beside the defect.", "With the passivant: In HSE06 these atoms have left their sites in the clean stack, by up to 1.6 Å: in charge +3, O95. The energies and levels of such a charge include that rearrangement.", "With the passivant: The defect may have further levels in its own layer's wider gap, since a charge whose orbital lies in the bands of monolayer WS₂ can't be kept on it here."], "conventions": "Edges, levels and orbitals count from each functional's own valence edge of monolayer WS₂, where that layer comes nearest to the bare defect, though a lone interstitial inside that layer counts from the edge at its own place. A built-in field makes that edge vary with depth, which moves any energy that changes the charge. A binding energy is what it takes to remove the passivant, and a reaction energy is negative where passivation gives energy off. An energy at an edge or at mid-gap has the Fermi level there in monolayer WS₂, and each defect in its lowest held charge. Atoms keep their numbers in the clean stack, added ones follow those, and z runs across the layers. Each near atom is at its periodic image nearest the defect, so a bond may cross the cell's edge. An IAO charge is an atom's charge in our DFT code's intrinsic atomic orbitals.", "band_edges_eV": {"HSE06": {"monolayer WS₂": {"valence": 0.0, "conduction": 2.07}, "amorphous HfO₂": {"valence": -1.27, "conduction": 4.29}}, "HISS": {"monolayer WS₂": {"valence": 0.0, "conduction": 2.15}, "amorphous HfO₂": {"valence": -1.72, "conduction": 4.64}}, "TASK": {"monolayer WS₂": {"valence": 0.0, "conduction": 1.78}, "amorphous HfO₂": {"valence": -0.73, "conduction": 4.59}}, "r²SCAN": {"monolayer WS₂": {"valence": 0.0, "conduction": 1.71}, "amorphous HfO₂": {"valence": -0.79, "conduction": 3.63}}}, "binding_energy_eV": {"against a free H atom": {"with both in charge +2": {"HSE06": 1.02, "HISS": 0.95, "r²SCAN": 1.08}, "with both in charge +1": {"HSE06": 3.83, "HISS": 3.8, "r²SCAN": 3.77}, "at the valence edge": {"HSE06": 4.22, "HISS": 4.27, "r²SCAN": 3.88}, "at mid-gap": {"HSE06": 3.18, "HISS": 3.19, "r²SCAN": 3.03}, "at the conduction edge": {"HSE06": 2.4, "HISS": 2.3, "r²SCAN": 2.41}}, "against interstitial H, as found at one place 5.6 Å into the amorphous HfO₂": {"at the valence edge, where HSE06 gives that the charge +1": {"HSE06": -0.25, "r²SCAN": -0.27}, "at mid-gap, where HSE06 gives that the charge +1": {"HSE06": -0.25, "r²SCAN": -0.27}, "at the conduction edge, where HSE06 gives that the charge +1": {"HSE06": -0.01, "r²SCAN": -0.03}}}, "reaction_energy_at_mid-gap_eV": {"exchanging atoms with H₂ molecules": {"HSE06": -0.92, "HISS": -0.93, "r²SCAN": -0.69}}, "effect on the gap of monolayer WS₂": {"bare, it has the charge +2 across the gap, as a fixed charge or an ionised donor; with the passivant, it has a deep level in the gap, but in charge +3 the passivant has left the vacancy": ["HSE06", "HISS", "r²SCAN"], "bare, it has the charge +2 across the gap, as a fixed charge or an ionised donor; with the passivant, it has the charge +3 across the gap, as a fixed charge or an ionised donor, but in charge +3 the passivant has left the vacancy": ["TASK"]}, "lowest_held_charges_as_the_Fermi_level_rises_through_that_gap": {"bare": {"HSE06": ["+2"], "HISS": ["+2"], "TASK": ["+2"], "r²SCAN": ["+2"]}, "passivated": {"HSE06": ["+3", "+1"], "HISS": ["+3", "+1"], "TASK": ["+3"], "r²SCAN": ["+3", "+1"]}}, "charge_transition_levels_eV": {"bare": {"+2/+1": {"HSE06": 3.5, "HISS": 3.65, "TASK": 3.73, "r²SCAN": 3.07}}, "passivated": {"+3/+2, which are never the lowest together in HSE06": {"HSE06": 3.2, "HISS": 3.32, "TASK": 3.47, "r²SCAN": 2.8}, "+3/+1": {"HSE06": 1.94, "HISS": 2.06, "TASK": 1.89, "r²SCAN": 1.59}, "+2/+1, which are never the lowest together in HSE06": {"HSE06": 0.69, "HISS": 0.8, "TASK": 0.32, "r²SCAN": 0.37}}}, "agreement_of_the_functionals": {"spread_of_the_binding_energy_at_mid-gap": "0.16 eV, or 5% of HSE06's binding energy", "all_give_the_reaction_with_the_elements_one_sign": true}, "bare_at_mid-gap_in_HSE06": [{"charge": "+2", "net_spin_moment_mu_B": 0, "atoms": [{"atom": "Hf69", "bonds_angstrom": {"O129": 1.958, "O190": 2.095, "O95": 2.113, "O124": 2.138, "O178": 2.188, "O166": 2.299}, "iao_charge": 1.61, "iao_charge_in_the_clean_stack": 1.56}, {"atom": "Hf75", "bonds_angstrom": {"O128": 1.949, "O166": 2.026, "O143": 2.035, "O95": 2.093, "O139": 2.105, "O132": 2.684}, "iao_charge": 1.52, "iao_charge_in_the_clean_stack": 1.46}, {"atom": "Hf52", "bonds_angstrom": {"O186": 2.05, "O174": 2.057, "O108": 2.078, "O168": 2.124, "O143": 2.132, "O159": 2.18}, "iao_charge": 1.58, "iao_charge_in_the_clean_stack": 1.61}, {"atom": "O95", "bonds_angstrom": {"Hf75": 2.093, "Hf69": 2.113, "Hf77": 2.179}, "bond_angles_degrees": [102.3, 107.5, 144.1], "iao_charge": -0.8, "iao_charge_in_the_clean_stack": -0.81}, {"atom": "Hf74", "bonds_angstrom": {"O99": 1.935, "O139": 1.971, "O144": 2.049, "O162": 2.067, "O98": 2.106}, "iao_charge": 1.55, "iao_charge_in_the_clean_stack": 1.53}, {"atom": "O143", "bonds_angstrom": {"Hf75": 2.035, "Hf67": 2.112, "Hf52": 2.132}, "bond_angles_degrees": [101.3, 121.1, 137.4], "iao_charge": -0.79, "iao_charge_in_the_clean_stack": -0.79}], "distances_across_the_defect_angstrom": {"Hf69–Hf75": 3.39}, "new_bonds_angstrom": {"Hf52–O143": 2.13, "Hf69–O95": 2.11, "Hf75–O132": 2.68}, "broken_bonds_angstrom": {"Hf52–O95": 3.86, "Hf74–O143": 3.5}, "largest_move_of_a_host_atom_angstrom": {"within 5 Å": 1.63, "beyond": 0.59}, "included_correction_for_periodic_images_eV": 0.22}], "passivated_in_HSE06": [{"charge": "+3", "net_spin_moment_mu_B": 0, "atoms": [{"atom": "H199", "bonds_angstrom": {"O99": 1.006}, "iao_charge": 0.37}, {"atom": "Hf52", "bonds_angstrom": {"O186": 2.036, "O108": 2.075, "O174": 2.089, "O168": 2.125, "O143": 2.138, "O159": 2.157}, "iao_charge": 1.58, "iao_charge_in_the_clean_stack": 1.61}, {"atom": "O95", "bonds_angstrom": {"Hf75": 2.058, "Hf69": 2.121, "Hf77": 2.186}, "bond_angles_degrees": [103.0, 107.4, 143.9], "iao_charge": -0.8, "iao_charge_in_the_clean_stack": -0.81}, {"atom": "Hf74", "bonds_angstrom": {"O139": 1.953, "O144": 2.004, "O98": 2.029, "O162": 2.063, "O99": 2.098}, "iao_charge": 1.62, "iao_charge_in_the_clean_stack": 1.53}, {"atom": "O143", "bonds_angstrom": {"Hf75": 1.99, "Hf52": 2.138, "Hf67": 2.14}, "bond_angles_degrees": [101.1, 121.9, 136.7], "iao_charge": -0.77, "iao_charge_in_the_clean_stack": -0.79}], "new_bonds_angstrom": {"Hf52–O143": 2.14, "Hf69–O95": 2.12, "Hf75–O132": 2.66, "Hf89–O166": 2.69, "O99–H199": 1.01}, "broken_bonds_angstrom": {"Hf52–O95": 3.86, "Hf74–O143": 3.62}, "largest_move_of_a_host_atom_angstrom": {"within 5 Å": 1.62, "beyond": 0.43}, "included_correction_for_periodic_images_eV": 0.52, "near_atoms_angstrom": {"O95": [0.24, 0.61, 0.82], "Hf69": [0.71, -1.44, 1.08], "Hf75": [-1.7, 0.87, 1.43], "O166": [-1.43, -1.04, 1.97], "S2": [-1.0, -0.57, -2.64], "Hf77": [1.06, 2.63, 0.89], "O124": [2.75, -0.89, 0.93], "O139": [-1.17, 2.8, 0.7], "O190": [-0.46, -3.12, 0.64], "O128": [-3.24, 0.68, 0.18], "O183": [2.85, 1.89, 0.56], "S7": [2.18, -0.57, -2.64], "S10": [0.6, 2.2, -2.63], "O129": [0.82, -1.81, 3.0], "O178": [1.91, -3.18, 0.58], "O143": [-1.31, 1.61, 3.24], "O168": [1.25, 3.08, 2.85], "H199": [-3.85, 2.07, 0.4], "Hf52": [0.43, 1.93, 4.44], "Hf74": [-2.48, 4.21, 1.0], "O108": [-0.31, 0.08, 5.02], "O99": [-4.13, 2.92, 0.88], "O98": [-1.23, -5.32, 1.65], "Hf67": [-2.81, 2.57, 4.42], "O162": [-2.95, -5.09, -0.1], "O174": [-0.91, 3.52, 4.71], "O144": [-2.84, 4.31, 2.97], "O159": [2.48, 2.13, 5.1], "O186": [0.34, 2.06, 6.47]}}, {"charge": "+2", "net_spin_moment_mu_B": 1, "atoms": [{"atom": "H199", "bonds_angstrom": {"O99": 0.997}, "iao_charge": 0.36}, {"atom": "Hf69", "bonds_angstrom": {"O129": 1.963, "O124": 2.105, "O190": 2.11, "O178": 2.117, "O166": 2.246}, "iao_charge": 1.39, "iao_charge_in_the_clean_stack": 1.56}, {"atom": "Hf75", "bonds_angstrom": {"O166": 1.968, "O143": 1.993, "O128": 1.997, "O139": 2.099, "O95": 2.173}, "iao_charge": 1.33, "iao_charge_in_the_clean_stack": 1.46}], "new_bonds_angstrom": {"O99–H199": 1.0}, "largest_move_of_a_host_atom_angstrom": {"within 5 Å": 0.22, "beyond": 0.15}, "hirshfeld_spins": {"Hf69": 0.38, "Hf75": 0.29}, "hyperfine_couplings_MHz": [{"atom": "Hf69", "isotope": "Hf-177", "isotropic": 280.6, "principal_values": [262.1, 266.8, 312.8]}, {"atom": "Hf75", "isotope": "Hf-177", "isotropic": 169.8, "principal_values": [156.3, 157.7, 195.2]}, {"atom": "S2", "isotope": "S-33", "isotropic": 38.7, "principal_values": [37.2, 39.0, 39.8]}, {"atom": "O95", "isotope": "O-17", "isotropic": -28.9, "principal_values": [-38.8, -24.0, -23.8]}], "localised_orbitals": [{"eV": 1.2, "spin": "up", "filling": 1.0, "share_on_the_near_atoms": 0.83, "largest_shares": {"Hf69": 0.32, "Hf75": 0.23, "O95": 0.07, "S2": 0.05}}], "included_correction_for_periodic_images_eV": 0.23}, {"charge": "+1", "net_spin_moment_mu_B": 0, "atoms": [{"atom": "H199", "bonds_angstrom": {"Hf69": 2.0, "Hf75": 2.063}, "bond_angles_degrees": [103.7], "iao_charge": -0.33}], "new_bonds_angstrom": {"Hf69–H199": 2.0, "Hf75–H199": 2.06}, "largest_move_of_a_host_atom_angstrom": {"within 5 Å": 0.18, "beyond": 0.09}, "included_correction_for_periodic_images_eV": 0.06}], "hydrogen's_vibrations_in_r²SCAN": {"charge": "+3", "stretches_with_only_that_bond's_atoms_moving_per_cm": [{"bond": "O99–H199", "length_angstrom": 1.013, "with_H": {"harmonic": 2761}, "with_D": {"harmonic": 2010, "anharmonic_fundamental": 1724}}], "harmonic_modes_of_its_H_with_all_other_atoms_held_per_cm": [907, 1184, 2681], "their_zero_point_energy_eV": {"H": 0.296, "D": 0.209}}, "higher_forms_with_the_passivant": {"charge +3": {"HSE06": [{"eV_higher": 0.32, "net_spin_moment_mu_B": 0, "new_bonds_angstrom": {"Hf52–O107": 2.8, "Hf69–O95": 2.11, "O99–H199": 0.99}, "broken_bonds_angstrom": {"Hf52–O95": 4.01}}], "r²SCAN": [{"eV_higher": 0.13, "net_spin_moment_mu_B": 0, "new_bonds_angstrom": {"Hf69–O95": 2.12, "Hf75–O132": 2.56, "Hf89–O166": 2.69, "O128–H199": 1.04}, "broken_bonds_angstrom": {"Hf52–O95": 3.83, "Hf74–O143": 3.64}}, {"eV_higher": 0.32, "net_spin_moment_mu_B": 0, "new_bonds_angstrom": {"Hf69–O95": 2.12, "Hf75–O132": 2.69, "O183–H199": 0.98}, "broken_bonds_angstrom": {"Hf52–O95": 3.88, "Hf74–O143": 3.49}}, {"eV_higher": 0.35, "net_spin_moment_mu_B": 0, "new_bonds_angstrom": {"Hf69–O95": 2.12, "Hf75–O132": 2.61, "O183–H199": 0.97}, "broken_bonds_angstrom": {"Hf52–O95": 3.87, "Hf74–O143": 3.55}}, {"eV_higher": 0.39, "net_spin_moment_mu_B": 0, "new_bonds_angstrom": {"Hf69–O95": 2.1, "Hf75–O99": 2.73, "Hf75–O132": 2.62, "Hf89–O166": 2.78, "Hf93–O130": 2.42, "O124–H199": 0.98}, "broken_bonds_angstrom": {"Hf52–O95": 3.85, "Hf73–O141": 3.0, "Hf74–O143": 3.52}}, {"eV_higher": 0.43, "net_spin_moment_mu_B": 0, "new_bonds_angstrom": {"Hf69–O95": 2.12, "Hf75–O99": 2.46, "Hf75–O132": 2.49, "O128–H199": 0.98}, "broken_bonds_angstrom": {"Hf52–O95": 3.81, "Hf74–O143": 3.53}}, {"eV_higher": 0.72, "net_spin_moment_mu_B": 0, "new_bonds_angstrom": {"Hf69–O95": 2.2, "Hf75–O99": 2.43, "Hf75–O132": 2.27, "O95–H199": 0.97}, "broken_bonds_angstrom": {"Hf52–O95": 4.25, "Hf74–O143": 3.47}}]}, "charge +2": {"HSE06": [{"eV_higher": 0.64, "net_spin_moment_mu_B": 1, "new_bonds_angstrom": {"Hf77–O121": 2.52, "O183–H199": 0.97}}, {"eV_higher": 0.68, "net_spin_moment_mu_B": 1, "new_bonds_angstrom": {"S2–H199": 1.7, "Hf52–O143": 2.13, "Hf69–O95": 2.12, "Hf69–H199": 2.39, "Hf75–O132": 2.66}, "broken_bonds_angstrom": {"Hf52–O95": 3.77, "Hf74–O143": 3.5}}], "r²SCAN": [{"eV_higher": 0.55, "net_spin_moment_mu_B": 1, "new_bonds_angstrom": {"Hf77–O121": 2.46, "O183–H199": 0.98}}, {"eV_higher": 0.76, "net_spin_moment_mu_B": 1, "new_bonds_angstrom": {"O139–H199": 0.97}}, {"eV_higher": 0.99, "net_spin_moment_mu_B": 1, "new_bonds_angstrom": {"O166–H199": 1.03}}]}, "charge +1": {"r²SCAN": [{"eV_higher": 0.66, "net_spin_moment_mu_B": 0, "new_bonds_angstrom": {"Hf69–O95": 2.14, "Hf69–H199": 1.87, "Hf75–O132": 2.6, "Hf89–O166": 2.46, "Hf93–O130": 2.42}, "broken_bonds_angstrom": {"Hf52–O95": 3.52, "Hf73–O141": 3.18, "Hf74–O143": 3.62}}, {"eV_higher": 1.71, "net_spin_moment_mu_B": 0, "new_bonds_angstrom": {"O99–H199": 1.01}}, {"eV_higher": 2.22, "net_spin_moment_mu_B": 0, "new_bonds_angstrom": {"Hf58–O159": 2.52, "Hf77–O121": 2.48, "O183–H199": 0.98}}]}}, "charges_tried_and_not_held_with_the_passivant": {"HSE06": {"0": "an electron lay in the stack's own empty states, wholly or in part"}, "r²SCAN": {"0": "an electron lay in the stack's own empty states, wholly or in part", "−1": "an electron lay in the stack's own empty states, wholly or in part"}}, "run_times": ["r²SCAN relaxation in our DFT code, 40 runs (197 to 199 atoms): 143 to 2,231 s each on 16 vCPUs (AMD EPYC, AMD EPYC 9755, AMD EPYC 9R45, Intel Xeon).", "search of the defect's forms with the learned potential PET-MAD, 6 runs (197 to 199 atoms): 94 to 330 s each on 16 vCPUs (AMD EPYC, Intel Xeon).", "r²SCAN single point with a search for lower states in our DFT code, 9 runs (197 to 199 atoms): 217 to 1,853 s each on 16 vCPUs (AMD EPYC, Intel Xeon, Intel Xeon 6975P-C, Intel Xeon Platinum 8375C).", "r²SCAN rough single points on the proposed forms in our DFT code, 12 runs (197 to 199 atoms): 38 to 229 s each on 16 vCPUs (AMD EPYC, AMD EPYC 9755, Intel Xeon).", "relaxations with a learned potential, and not DFT, 17 runs (197 to 199 atoms): 5 to 17 s each on one shared H100.", "HSE06 relaxation in our DFT code, 5 runs (197 to 199 atoms): 903 to 1,608 s each on 16 vCPUs (AMD EPYC, Intel Xeon).", "HSE06 single point with a search for lower states in our DFT code (198 atoms): 57 s on one H200.", "HSE06 relaxation in our DFT code, 2 runs (197 to 199 atoms): 1,583 to 1,701 s each on 32 vCPUs (AMD EPYC 9755, Intel Xeon).", "HSE06 single point with a search for lower states in our DFT code, 6 runs (197 to 199 atoms): 1,421 to 9,719 s each on 32 vCPUs (AMD EPYC, Intel Xeon).", "r²SCAN relaxation in our DFT code, 38 runs (198 atoms): 15 to 43 s each on one H100.", "r²SCAN single point with a search for lower states in our DFT code, 7 runs (198 atoms): 16 to 18 s each on one H100.", "HSE06 relaxation in our DFT code, 11 runs (198 atoms): 27 to 85 s each on one H100.", "HSE06 single point with a search for lower states in our DFT code, 4 runs (198 atoms): 52 to 55 s each on one H100.", "HISS single point with a search for lower states in our DFT code, 6 runs (197 to 198 atoms): 67 to 91 s each on one H100.", "TASK single point with a search for lower states in our DFT code, 3 runs (197 to 198 atoms): 577 to 613 s each on 16 vCPUs (AMD EPYC, Intel Xeon).", "TASK single point with a search for lower states in our DFT code, 3 runs (198 atoms): 18 to 26 s each on one H100.", "r²SCAN displacements of hydrogen in our DFT code (198 atoms): 1,019 s on 16 vCPUs (Intel Xeon 6975P-C)."]}